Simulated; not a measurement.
{"formula": "CuO", "space_group": "P4_2/mmc", "property": "refractive index and optical absorption", "method": {"name": "r²SCAN by independent particles, moved to HSE06's gap, without excitons, local fields, phonons or spin–orbit coupling", "program": "dft", "known_error": "We have no test on magnets, and in our tests on 54 other crystals with direct gaps over 1.2 eV, it missed the refractive index measured below the gap by 3% on average."}, "notes": ["The onsets share the error of HSE06's gap. In our tests on nine magnetic oxides of copper, HSE06's gap was always wider than the measured one, by 1.4 eV on average.", "The remaining notes are on the crystal's structure and ground state.", "r²SCAN binds monovalent Cu in oxides too weakly against divalent Cu and the metal, by about 0.1 eV for each Cu atom in our test against measurement. So it makes Cu₂O unstable against CuO and Cu, though the real one is stable.", "r²SCAN can choose the wrong magnetic order, or give one to a crystal that really has none."], "caution": "Some of these results are doubtful; see the notes after them.", "structure": {"cell": {"a": 2.894, "c": 5.141}, "sites": [["Cu", "2c", 0, 0.5, 0], ["O", "2e", 0, 0, 0.25]], "relaxed_in": "r²SCAN", "starting_structure": "a calculated one from the Alexandria database"}, "values": {"refractive_index_at_long_wavelengths": 2.52, "electronic_permittivity": 6.35, "refractive_index_at_589_nm": 2.76, "refractive_index_at_589_nm_by_polarisation": {"across c": 2.61, "along c": 3.02}, "birefringence_at_long_wavelengths": 0.327, "birefringence_at_589_nm": 0.404, "abbe_number": 6.8, "onset_of_direct_absorption_at_1_per_μm_eV": 3.09, "onset_above_band_gap_eV": 0.38, "onset_of_direct_absorption_at_10_per_μm_eV": 3.09, "direct_absorption_at_589_nm_per_μm": 0, "efficiency_of_an_ideal_solar_cell_0.5_μm_thick_by_direct_absorption_percent": 3.1}, "measured": ["Measured on CuO (C2/c): electronic permittivity 6.45 (polycrystal, ellipsometry).", "Measured on CuO (C2/c): refractive index 2.63 (at 589 nm, 298 K).", "Measured on CuO (tenorite, C2/c): refractive index 2.63 (at 589 nm).", "Measured on CuO (tenorite, C2/c): refractive index 2.63 (at 589 nm, single value given for biaxial crystal).", "Measured on CuO (C2/c): refractive index 2.634 (at 589 nm).", "Measured on CuO (C2/c): refractive index 2.54 (extrapolated to infinite wavelength).", "Measured on CuO (tenorite, C2/c): size of the birefringence 0.54 (single crystal)."], "ground_state": {"method": "r²SCAN", "program": "dft", "energy_above_hull_meV_per_atom": 9, "magnetic_order": "antiferromagnetic"}, "notes_on_the_results": {"notes": ["Every transition is moved up by 2.26 eV, which makes the least direct gap 3.09 eV, as in HSE06. The band gap in HSE06 is 2.71 eV, and without phonons nothing is absorbed between the two.", "The transition across r²SCAN's least direct gap is forbidden or nearly so: its Kane energy 2|p|²/m is under 0.01 eV. The first transition at that point whose mean Kane energy is 1 eV or more lies 2.99 eV higher. But absorption is strong just above that gap, so the transition across the least direct gap doesn't describe the edge.", "The polarisations' onsets lie close together: their spread, from where one reaches 1 per μm to where all do, is 0.02 eV.", "Up to 10 eV, the mean ε₂, smoothed, has peaks of 10 at 3.3 eV, 14 at 3.9 eV, 6.2 at 5.3 eV and 6.2 at 8.6 eV.", "Sunlight (AM1.5G) offers 3.9 mA/cm² above the band gap of 2.71 eV, of which a film 500 nm thick on a mirror, with no reflection at its front, absorbs 1.4 by direct transitions. With only the radiative loss of a perfect absorber with that gap, a film's efficiency would be 3.1%. With so indirect a gap a real film also absorbs with a phonon's help, as silicon does, and could be far more efficient. That is as uncertain as the absorption near the edge.", "The shift exceeds the gap that it corrects, so the strength of the absorption near the edge is uncertain. Where that absorption is strong, the index is uncertain too, even at long wavelengths. In a magnet one shift for all transitions is crude, and those within an ion's own shell, which colour many such crystals, are missing.", "The remaining notes are on the crystal's structure and ground state.", "The crystal's relaxation began in space group Cccm with 4 atoms in the primitive cell, and ended within 0.03 Å of the higher symmetry of space group P4_2/mmc.", "The crystal lies 9 meV per atom above another structure of this formula, one from the Materials Project in space group C2/c. That structure was calculated in its measured magnetic order, which our search of orders doesn't reach.", "Without a U, the gap in r²SCAN of a compound with moments on an open d shell can be several times too narrow."]}, "run_times": {"this_property": ["HSE06 single point with band energies (8 atoms, 75 k-points, bands at 6 k-points, spin-polarised): 22 s on 16 vCPUs (AMD EPYC).", "r²SCAN single point with independent-particle optics, 2 runs (8 atoms, 512 k-points, spin-polarised): 56 s (1 k-point for the optics, 11 empty bands) and 11 min (22 empty bands) on 4 vCPUs (AMD EPYC).", "Together these used 53 vCPU-minutes."]}}